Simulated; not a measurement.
{"formula": "Pb5(PO4)3Cl", "space_group": "P6_3/m", "property": "effective masses", "method": {"name": "r²SCAN without spin–orbit coupling or phonons, as the bare bands' conductivity masses, averaged over each edge's carriers at 300 K", "program": "The DFT code and BoltzTraP2 26.3.1", "known_error": "Without spin–orbit coupling, masses in compounds of Tl, Pb, Bi, Po or At can be far off, and in our tests on two lead chalcogenides were about four times the measured ones or more."}, "notes": ["A carrier's mass is the harmonic mean over directions.", "The distance to the next band is the least at one k-point, among the states within 0.1 eV of the edge.", "Spin–orbit coupling on its heavy atoms can change the masses markedly.", "Coordinates of k are in the reciprocal axes of the conventional cell.", "The remaining notes are on the crystal's structure and ground state.", "The gap in r²SCAN is typically 20 to 30% too narrow, by our tests.", "With spin–orbit coupling a gap in r²SCAN is usually too narrow, so it needn't be nearer the real one than the gap without."], "caution": "The crystal's structure or ground state is in some doubt; see the notes after the results.", "structure": {"cell": {"a": 10.041, "c": 7.312}, "sites": [["Pb", "4f", "1/3", "2/3", 0.0053], ["Pb", "6h", 0.257, 0.0108, 0.25], ["P", "6h", 0.4108, 0.3778, 0.25], ["O", "6h", 0.1417, 0.6549, 0.25], ["O", "6h", 0.5279, 0.1186, 0.25], ["O", "12i", 0.0889, 0.3612, 0.5798], ["Cl", "2b", 0, 0, 0]], "relaxed_in": "r²SCAN", "starting_structure": "a measured one from the Crystallography Open Database"}, "values": {"electron_mass_mₑ": 0.69, "electron_masses_by_direction_mₑ": {"in the ab plane": 0.71, "along c": 0.64}, "electron_density_of_states_mass_mₑ": 1.1, "effective_density_of_conduction_states_at_300_K_per_cm3": 2.8e+19, "conduction_bottom_at": "Γ", "distance_to_the_next_conduction_band_eV": 0.0, "hole_mass_mₑ": 1.5, "hole_masses_by_direction_mₑ": {"in the ab plane": 1.6, "along c": 1.2}, "hole_density_of_states_mass_mₑ": 2.2, "effective_density_of_valence_states_at_300_K_per_cm3": 8.3e+19, "valence_top_at": "near k = (0, 0, 0.39)", "distance_to_the_next_valence_band_eV": 0.0}, "ground_state": {"method": "r²SCAN", "program": "dft", "energy_above_hull_meV_per_atom": 0, "magnetic_order": "none"}, "notes_on_the_results": {"notes": ["Two bands meet at the conduction bottom, to within 5 meV.", "The remaining notes are on the crystal's structure and ground state.", "The ground state's band edges weren't searched for again with spin–orbit coupling, so its gap with that may be too wide."]}, "run_times": {"this_property": ["r²SCAN single point with band energies, 7 runs (42 atoms, 36 k-points): from 11 s (bands at 1 k-point) to 90 s (bands at 320 k-points) on 16 vCPUs (AMD EPYC), summing to 4.9 min.", "BoltzTraP2, band interpolation and Boltzmann transport (42 atoms, 8 bands, 174 irreducible k-points): 7 s on 4 vCPUs (AMD EPYC).", "Together these used 79 vCPU-minutes."]}}